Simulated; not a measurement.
{"material": "amorphous Zn₃₅In₂₇Sn₂₄Al₁₄ oxide", "family": "amorphous oxide semiconductors", "design": {"base": "Zn", "second": "Sn", "second_percent": 24, "third": "Al", "third_percent": 14, "fourth": "In", "fourth_percent": 27}, "nominal_atomic_percent": {"Al": 5.73, "In": 11.04, "O": 59.1, "Sn": 9.82, "Zn": 14.31}, "method": "One cell of this glass, which learned potentials quenched from the melt and DFT then relaxed. One cell's values scatter about the glass's. Springs kept the hot anions from pairing. So fast a quench leaves more disorder than a real glass has, and the composition may really crystallise or unmix. VASP then calculated the cells in r²SCAN+rVV10 at one k-point, without spin. A cell counts as relaxed if no force is over 0.15 eV/Å. A learned potential proposes how the ions follow a strain or a field, and directions in which it slides are pinned. That can leave one cell's modulus a fifth too high. The moduli are Voigt's averages, an upper bound. Neighbours are counted within 1.32 times the cation's usual distance to its three nearest anions, and their means are over the cations. The mean bond length averages each kind of bond's median. The formation energy is from the elements' crystals and molecules, whose runs had their own cutoff and k-meshes, with no correction. The electrons' responses are plain r²SCAN's. ε∞ is from our DFT code, by perturbation theory on a 3×3×3 mesh, with the cells as VASP had relaxed them. The ions' part of κ is VASP's, with Born charges from a finite field at one k-point. The spectrum is VASP's, of independent electrons on a 3×3×3 mesh, with the empty bands raised by HSE06's shift. Tauc's line is fitted where α is 30,000 to 200,000 per cm, and no gap is given where it ends well below the cells' lowest transitions. The index is at 633 nm, from our DFT code's ε∞, with that spectrum's dispersion.", "check_against_measurements": {"summary": "Against measurements on dense films and bulk glasses of oxides and oxynitrides, this method's mean error, and its root-mean-square error in a change, were: density 1% low and 5% (45 cases); Young's modulus 18% low and 21% (29 cases); index 1% high and 3% (34 cases); dielectric constant κ 3% low and 37% (76 cases); Tauc gap 13% low and 23% (31 cases, and 1 with no value). Over amorphous materials of all sorts, they were 1% high and 2% for 50 bond lengths, and 1% high and 13% for 53 coordination numbers. No formation energy or thermal conductivity was compared. Those cases had ε∞ from VASP's finite field at one k-point, so the index and κ with our DFT code's ε∞ haven't been compared with measurements.", "properties": {"density": {"bar": "met", "least_change_taken_as_resolved": "12%"}, "Young's modulus": {"bar": "missed, with an error in a change of 21% (23% among films), against a bar of 11% and 64% for predicting no change", "least_change_taken_as_resolved": "26%"}, "refractive index": {"bar": "missed, with an error in a change of 4.1% among films, against a bar of 3.5% and 19% for predicting no change", "least_change_taken_as_resolved": "7%"}, "dielectric constant κ": {"bar": "missed, with an error in a change of 37% (45% among films), against a bar of 15% and 90% for predicting no change", "least_change_taken_as_resolved": "57%"}, "mean bond length": {"bar": "missed, with an error in a change of 2.7% among films, against a bar of 2% and 22% for predicting no change", "least_change_taken_as_resolved": "4%"}, "mean coordination number": {"bar": "missed, with an error in a change of 13% (15% among films), against a bar of 10% and 69% for predicting no change", "least_change_taken_as_resolved": "17%"}}}, "atoms_in_the_cell": {"Al": 6, "In": 10, "O": 58, "Sn": 10, "Zn": 14}, "density_g_per_cm3": 5.852, "youngs_modulus_gpa": 107.0, "mean_coordination": 4.975, "mean_bond_length_angstrom": 2.032, "formation_energy_ev_per_atom": -1.905, "static_dielectric_constant": 14.654, "refractive_index": 2.068, "bulk_modulus_gpa": 96.504, "shear_modulus_gpa": 40.678, "electronic_dielectric_constant": 4.068, "hse06_gap_between_levels_at_gamma_ev": 2.227, "failures": [], "structure_from_the_learned_potential": {"cubic_cell_side_angstrom": 10.717, "positions_angstrom": {"Al": [[8.648, 10.649, 5.189], [3.505, 6.26, 0.117], [8.802, 8.048, 6.63], [0.663, 7.298, 0.572], [4.695, 3.16, 10.706], [6.271, 6.991, 7.444]], "In": [[9.046, 9.142, 9.859], [9.265, 6.226, 4.059], [6.618, 3.642, 8.113], [10.353, 2.228, 7.779], [5.583, 6.463, 2.3], [6.84, 3.509, 2.624], [1.04, 10.168, 2.119], [6.064, 8.724, 4.577], [0.992, 10.357, 8.886], [8.547, 3.096, 5.457]], "O": [[7.958, 9.924, 3.696], [1.968, 4.011, 7.83], [4.526, 3.703, 7.505], [7.161, 5.016, 1.198], [3.025, 5.369, 4.943], [9.793, 5.219, 9.494], [1.115, 3.187, 4.766], [4.904, 7.425, 0.574], [7.388, 7.276, 3.23], [2.265, 9.219, 7.802], [4.905, 6.124, 6.653], [5.038, 10.636, 4.13], [3.493, 5.745, 1.916], [1.598, 8.029, 1.861], [4.528, 0.843, 7.246], [8.257, 2.367, 7.699], [1.421, 10.372, 4.227], [5.728, 8.292, 8.536], [7.119, 7.866, 6.137], [6.161, 2.711, 9.835], [1.524, 6.514, 6.914], [8.804, 4.216, 3.706], [9.616, 9.452, 6.027], [4.403, 8.863, 6.053], [4.492, 7.827, 3.518], [0.421, 8.38, 9.888], [4.121, 2.58, 4.979], [0.215, 2.714, 9.701], [1.503, 1.24, 7.488], [1.618, 5.935, 0.019], [3.355, 6.977, 9.152], [9.784, 6.846, 1.27], [10.308, 3.911, 1.312], [9.673, 1.346, 5.384], [10.027, 8.105, 3.602], [9.518, 6.562, 6.056], [8.374, 1.853, 1.069], [8.773, 7.819, 8.324], [4.251, 10.076, 9.831], [6.517, 3.314, 5.979], [0.304, 1.556, 2.523], [5.809, 4.94, 3.755], [5.154, 2.6, 1.615], [9.706, 9.886, 1.226], [0.659, 5.608, 3.879], [7.104, 1.863, 3.887], [7.178, 5.592, 8.038], [3.129, 10.625, 2.02], [7.62, 8.213, 0.476], [7.145, 0.182, 6.142], [10.083, 4.078, 6.701], [4.257, 4.761, 10.246], [3.414, 2.156, 9.92], [7.212, 10.34, 9.52], [6.169, 10.567, 1.266], [2.141, 8.004, 4.681], [1.113, 0.412, 0.12], [9.734, 0.181, 8.692]], "Sn": [[3.156, 2.289, 7.909], [8.982, 5.181, 0.534], [5.624, 1.368, 5.419], [4.239, 9.573, 7.879], [10.372, 1.901, 0.694], [1.18, 4.826, 5.914], [4.779, 4.442, 5.393], [5.855, 9.015, 10.539], [8.653, 8.506, 2.228], [2.393, 6.657, 3.262]], "Zn": [[7.838, 0.476, 7.944], [9.136, 5.72, 7.795], [0.455, 8.838, 5.018], [3.304, 9.589, 4.07], [0.157, 3.718, 3.155], [3.251, 7.221, 6.112], [0.862, 1.366, 4.638], [7.669, 0.621, 2.42], [1.596, 7.441, 8.573], [3.709, 5.305, 8.321], [4.777, 0.82, 2.353], [6.921, 1.188, 10.626], [0.963, 4.5, 9.63], [3.12, 0.51, 0.204]]}}, "structure_relaxed_by_dft": {"cubic_cell_side_angstrom": 10.719, "positions_angstrom": {"Al": [[8.654, 10.646, 5.197], [3.508, 6.271, 0.11], [8.815, 8.046, 6.642], [0.67, 7.3, 0.562], [4.696, 3.17, 10.712], [6.27, 6.995, 7.449]], "In": [[9.052, 9.15, 9.875], [9.264, 6.221, 4.059], [6.617, 3.651, 8.117], [10.343, 2.221, 7.784], [5.589, 6.473, 2.306], [6.861, 3.507, 2.612], [1.036, 10.167, 2.123], [6.075, 8.742, 4.597], [1.002, 10.365, 8.902], [8.541, 3.095, 5.452]], "O": [[7.967, 9.92, 3.704], [1.967, 4.023, 7.835], [4.523, 3.705, 7.499], [7.155, 5.024, 1.189], [3.02, 5.362, 4.936], [9.807, 5.216, 9.49], [1.132, 3.181, 4.781], [4.901, 7.435, 0.578], [7.404, 7.265, 3.239], [2.253, 9.232, 7.78], [4.916, 6.124, 6.64], [5.043, 10.643, 4.136], [3.496, 5.755, 1.917], [1.603, 8.031, 1.851], [4.522, 0.841, 7.249], [8.25, 2.368, 7.711], [1.416, 10.371, 4.225], [5.728, 8.292, 8.543], [7.132, 7.869, 6.149], [6.156, 2.715, 9.834], [1.531, 6.521, 6.899], [8.801, 4.212, 3.704], [9.624, 9.448, 6.028], [4.42, 8.854, 6.063], [4.527, 7.851, 3.517], [0.437, 8.39, 9.888], [4.116, 2.582, 4.974], [0.214, 2.708, 9.705], [1.5, 1.244, 7.496], [1.626, 5.933, 0.025], [3.35, 6.988, 9.145], [9.79, 6.856, 1.247], [10.298, 3.919, 1.309], [9.669, 1.346, 5.398], [10.047, 8.098, 3.59], [9.531, 6.564, 6.054], [8.356, 1.863, 1.082], [8.796, 7.827, 8.339], [4.237, 10.072, 9.835], [6.516, 3.323, 5.979], [0.295, 1.57, 2.531], [5.805, 4.926, 3.74], [5.157, 2.6, 1.615], [9.706, 9.891, 1.229], [0.646, 5.593, 3.871], [7.098, 1.867, 3.891], [7.183, 5.602, 8.05], [3.125, 10.616, 2.032], [7.621, 8.209, 0.485], [7.145, 0.175, 6.142], [10.078, 4.072, 6.698], [4.26, 4.77, 10.247], [3.415, 2.165, 9.923], [7.211, 10.338, 9.528], [6.159, 10.561, 1.271], [2.152, 7.999, 4.661], [1.11, 0.418, 0.134], [9.738, 0.183, 8.699]], "Sn": [[3.153, 2.294, 7.914], [8.978, 5.193, 0.519], [5.618, 1.371, 5.427], [4.231, 9.568, 7.883], [10.357, 1.906, 0.699], [1.173, 4.824, 5.918], [4.777, 4.442, 5.382], [5.858, 9.016, 10.539], [8.657, 8.506, 2.234], [2.364, 6.636, 3.252]], "Zn": [[7.839, 0.469, 7.95], [9.148, 5.705, 7.79], [0.466, 8.829, 5.022], [3.31, 9.579, 4.027], [0.162, 3.685, 3.156], [3.258, 7.223, 6.098], [0.859, 1.36, 4.659], [7.657, 0.615, 2.428], [1.583, 7.45, 8.556], [3.712, 5.318, 8.309], [4.769, 0.83, 2.368], [6.905, 1.188, 10.633], [0.977, 4.493, 9.638], [3.124, 0.519, 0.216]]}}, "run_times": ["r²SCAN response to a field in our DFT code, 4 runs (98 to 100 atoms): 25 to 35 s each on one H100."]}